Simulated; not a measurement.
{"material": "Fm-3m La(111) on I4/mcm TiSb₂(112)", "family": "joints between two conductors", "design": {"substrate": "TiSb2", "film": "La Fm-3m", "fit": 1}, "method": "One abrupt interface between two stoichiometric slabs in vacuum, at 0 K, with the film strained to the substrate. Indices are on the axes of each space group's standard setting. Each crystal was relaxed beforehand in r²SCAN+rVV10 in VASP. The learned potential PET-MAD ranked its faces and endings, and with D3 chose the arrangement, and but for magnetic metals and some other magnets set the film's thinning and inner displacements and each slab's far face, which DFT holds as they are. r²SCAN+rVV10 in our DFT code (PAW, 480 eV, dipole correction) relaxed up to 6 Å on each side of the interface, and the same atoms of each slab alone, for up to three pairs of endings. The values are those of the pair with the highest work of separation less the cost of its two cuts, which is the potential's less what the bare slabs gain in DFT.", "check_against_measurements": {"summary": "The works were compared with published values for 30 pairs. The 6 pairs of solid elements, whose values rest on estimated surface energies, were 0.27 J/m² off (root mean square), but the 24 of a metal on a carbide, nitride or boride, mostly measured as liquid drops and then raised by 28% (the median by which the solid metals' calculated surface energies exceed their liquids' measured surface tensions), were 1.3 J/m² too high on average, and their differences hardly beat predicting none (1.15 against 1.26 J/m²). The work functions of 41 faces, nearly all of elements, were 0.31 eV off, and 0.11 eV too low on average. Works between other compounds, and the distance, are unchecked. About a fifth of the library was added after this comparison: most of its magnets, ordered alloys and semimetals, every crystal of over 24 atoms, and those with Pr, Nd or a noble gas.", "properties": {"work of separation": {"bar": "missed, with an error in a change of 1.18 J/m², against a bar of 0.45 and 1.44 for predicting no change", "least_change_taken_as_resolved": "1.45 J/m²"}, "contact potential": {"bar": "missed, with an error in a change of 0.41 eV, against a bar of 0.30 and 0.82 for predicting no change", "least_change_taken_as_resolved": "0.45 eV"}}}, "warnings": ["Nothing tests how far the two crystals would react in time, or whether this interface could be grown. Other faces, endings or oxygen contents can give very different values."], "caution": "Some of these results are doubtful; see the notes after them.", "substrate": {"formula": "TiSb2", "space_group": "I4/mcm", "lattice_lengths_A": [6.677, 6.677, 5.785], "face": "(112)", "cells_in_the_ending": 1, "outer_planes_before_relaxing": "Sb, Sb at 1.0 Å, Ti₂Sb₂ at 1.7 Å, Sb at 2.5 Å", "on_the_relaxed_bare_face": "each element's outermost atom lies at a depth of 0.0 Å for Sb and 1.5 Å for Ti", "bare_work_function_eV": 4.67}, "film": {"formula": "La", "space_group": "Fm-3m", "lattice_lengths_A": [5.255, 5.255, 5.255], "face": "(111)", "cells_in_the_ending": 1, "outer_planes_before_relaxing": "La, La at 3.0 Å", "note": "The lattice lengths are the unstrained crystal's, and the bare levels the strained film's.", "bare_work_function_eV": 3.36}, "fit": "9 cells of La(111) on 2 of TiSb₂(112), with [1-10] along [1-31], in 104.6 Å² and 96 atoms; the film is strained by −0.7% and −2.2% in the plane and +1.8% along its normal", "values": {"work_of_separation_J_per_m2": 2.44, "shortest_distance_across_A": 3.09, "contact_potential_eV": -1.31}, "standard_errors": {"work_of_separation_J_per_m2": 0.03, "contact_potential_eV": 0.06, "shortest_distance_across_A": 0.01}, "definitions": {"work_of_separation_J_per_m2": "The energy to part the interface into two relaxed slabs, with the film still strained.", "shortest_distance_across_A": "The shortest distance between an atom of the substrate and one of the film.", "contact_potential_eV": "The film's work function less the substrate's, on the bare faces that join.", "standard_errors": "Rough allowances for tied endings, a field in a slab, charge in r²SCAN's bands or a semimetal's gap on the k-mesh. They aren't statistical, and leave out the method's own error."}, "search": ["the learned potential PET-MAD, with D3's dispersion, relaxed 32 placings of 3 pairs of endings, and has a work of separation of 2.48 J/m² for this one", "TiSb₂ ends, before relaxing and in one cell of its face, in Sb, Sb at 1.0 Å, Ti₂Sb₂ at 1.7 Å, Sb at 2.5 Å"], "other_endings": ["in the same DFT with TiSb₂ ending in Sb, Ti₂Sb₂ at 0.7 Å, Sb at 1.5 Å, Sb at 2.5 Å, which ranks 0.00 J/m² behind: contact potential −1.18 eV and work of separation 2.37 J/m², with a bare work function of 4.54 eV for TiSb₂ and La–Ti nearest across (its joined cell's furthest atom, of La, moved 4.46 Å; less sure, for a rearranged joined cell and a rearranged bare slab)", "another pair of endings ties with the first, in this ranking or in the potential's alone, so its values could have come first"], "bonding": "shortest distance across 3.09 Å (La–Sb, the film's atom first); contacts within 1.17 times their covalent radii and 0.7 Å of both atoms' shortest: La–Sb 29.6 per nm² at 3.09–3.72 Å, La–Ti 6.7 per nm² at 3.39–3.81 Å", "structure": {"cell_A": [[5.537, 9.443, 0.0], [-5.537, 9.443, 0.0], [0.0, 0.0, 35.84]], "symbols": "Ti Ti Sb Sb Sb Sb Ti Ti Sb Sb Sb Sb Ti Ti Sb Sb Sb Sb Ti Ti Sb Sb Sb Sb Ti Ti Sb Sb Sb Sb Ti Ti Sb Sb Sb Sb Ti Ti Sb Sb Sb Sb Ti Ti Sb Sb Sb Sb Ti Ti Sb Sb Sb Sb Ti Ti Sb Sb Sb Sb La La La La La La La La La La La La La La La La La La La La La La La La La La La La La La La La La La La La", "substrate_atoms": 60, "positions_from_the_learned_potential_A": [[-1.17, 14.23, 7.18], [-1.17, 9.38, 7.18], [1.53, 5.57, 6.86], [1.52, 8.59, 6.86], [-0.03, 2.36, 7.62], [-1.21, 16.53, 8.75], [-5.29, 9.47, 9.47], [0.24, 4.7, 9.48], [-2.55, 10.37, 9.44], [-2.55, 13.23, 9.43], [1.81, 7.08, 10.2], [0.23, 2.36, 11.19], [1.76, 4.72, 11.94], [-3.78, 9.44, 11.94], [-1.01, 15.09, 11.94], [4.53, 8.52, 11.94], [-2.23, 11.8, 12.69], [1.7, 7.08, 13.58], [-2.22, 9.46, 14.41], [-2.2, 14.16, 14.37], [0.53, 0.93, 14.46], [0.52, 3.79, 14.46], [-0.74, 16.51, 15.11], [-2.37, 11.83, 16.13], [-0.87, 14.27, 16.91], [-0.8, 9.36, 16.9], [1.94, 5.6, 16.65], [1.93, 8.46, 16.61], [-0.1, 2.38, 18.01], [-1.31, 16.53, 18.84], [-1.17, 4.78, 7.18], [4.37, 9.38, 7.18], [1.53, 15.02, 6.86], [-4.01, 8.59, 6.86], [-0.03, 11.8, 7.62], [-1.21, 7.08, 8.75], [0.25, 9.47, 9.47], [0.24, 14.14, 9.48], [2.99, 10.37, 9.44], [2.98, 13.23, 9.43], [-3.73, 7.08, 10.2], [0.23, 11.81, 11.19], [1.76, 14.16, 11.94], [1.76, 9.44, 11.94], [-1.01, 5.65, 11.94], [-1.01, 8.52, 11.94], [3.31, 11.8, 12.69], [-3.8, 7.08, 13.65], [3.32, 9.45, 14.36], [-2.26, 4.72, 14.42], [0.54, 10.38, 14.49], [0.53, 13.24, 14.49], [-0.78, 7.1, 15.14], [3.12, 11.79, 16.24], [-0.82, 4.86, 16.82], [4.74, 9.31, 16.83], [1.97, 15.07, 16.87], [-3.54, 8.6, 16.81], [0.06, 11.89, 18.13], [-0.51, 6.66, 19.29], [4.4, 9.05, 28.98], [0.71, 17.43, 26.12], [0.45, 2.55, 22.86], [5.27, 9.82, 20.46], [0.71, 2.76, 28.98], [-2.98, 11.14, 26.12], [2.57, 5.13, 23.53], [1.69, 4.45, 19.6], [2.55, 5.91, 28.98], [-1.13, 14.29, 26.12], [4.65, 8.42, 23.11], [2.16, 7.3, 21.29], [0.71, 15.35, 28.98], [2.56, 14.29, 26.12], [-3.12, 8.94, 23.1], [-3.61, 7.29, 19.7], [-2.99, 9.05, 28.98], [-1.13, 7.99, 26.12], [-1.21, 11.9, 22.93], [-2.88, 10.91, 19.23], [-1.14, 12.2, 28.98], [0.71, 11.14, 26.12], [1.21, 14.97, 23.1], [-0.4, 13.92, 20.6], [2.55, 12.2, 28.98], [4.4, 11.14, 26.12], [-1.12, 5.72, 22.57], [2.94, 13.33, 19.54], [-1.14, 5.91, 28.98], [0.71, 4.84, 26.12], [0.69, 8.67, 23.65], [-0.45, 9.73, 20.52], [0.71, 9.05, 28.98], [2.56, 7.99, 26.12], [2.52, 11.51, 22.73], [2.46, 10.06, 19.23]], "relaxed_positions_A": [[-1.17, 14.23, 7.18], [-1.17, 9.38, 7.18], [1.53, 5.57, 6.86], [1.52, 8.59, 6.86], [-0.03, 2.36, 7.62], [-1.21, 16.53, 8.75], [-5.29, 9.47, 9.47], [0.24, 4.7, 9.48], [-2.55, 10.37, 9.44], [-2.55, 13.23, 9.43], [1.81, 7.08, 10.2], [0.23, 2.36, 11.19], [1.76, 4.72, 11.94], [-3.78, 9.44, 11.94], [-1.01, 15.09, 11.94], [4.53, 8.52, 11.94], [-2.23, 11.8, 12.69], [1.69, 7.08, 13.59], [-2.24, 9.47, 14.39], [-2.25, 14.15, 14.37], [0.52, 0.93, 14.45], [0.5, 3.79, 14.44], [-0.75, 16.51, 15.09], [-2.36, 11.82, 16.14], [-0.84, 14.32, 16.92], [-0.82, 9.39, 16.89], [1.93, 5.6, 16.69], [1.91, 8.46, 16.66], [-0.19, 2.35, 18.08], [-1.32, 16.48, 18.92], [-1.17, 4.78, 7.18], [4.37, 9.38, 7.18], [1.53, 15.02, 6.86], [-4.01, 8.59, 6.86], [-0.03, 11.8, 7.62], [-1.21, 7.08, 8.75], [0.25, 9.47, 9.47], [0.24, 14.14, 9.48], [2.99, 10.37, 9.44], [2.98, 13.23, 9.43], [-3.73, 7.08, 10.2], [0.23, 11.81, 11.19], [1.76, 14.16, 11.94], [1.76, 9.44, 11.94], [-1.01, 5.65, 11.94], [-1.01, 8.52, 11.94], [3.31, 11.8, 12.69], [-3.81, 7.08, 13.63], [3.29, 9.45, 14.37], [-2.27, 4.71, 14.4], [0.51, 10.39, 14.44], [0.51, 13.25, 14.46], [-0.78, 7.1, 15.17], [3.09, 11.79, 16.27], [-0.85, 4.87, 16.85], [4.73, 9.24, 16.87], [1.98, 15.08, 16.89], [-3.54, 8.6, 16.84], [0.01, 11.93, 18.16], [-0.56, 6.61, 19.44], [4.16, 9.36, 29.35], [0.48, 17.74, 26.48], [0.32, 2.78, 22.97], [5.22, 9.71, 20.58], [0.47, 3.07, 29.35], [-3.21, 11.45, 26.48], [2.42, 5.24, 23.77], [1.63, 4.46, 19.65], [2.32, 6.22, 29.35], [-1.37, 14.6, 26.48], [4.39, 9.0, 23.7], [2.14, 7.33, 21.37], [0.47, 15.66, 29.35], [2.32, 14.6, 26.48], [-3.16, 9.08, 23.2], [-3.65, 7.3, 19.77], [-3.22, 9.36, 29.35], [-1.37, 8.3, 26.48], [-1.34, 12.01, 23.23], [-2.95, 10.94, 19.2], [-1.38, 12.51, 29.35], [0.48, 11.45, 26.48], [0.72, 15.4, 23.22], [-0.44, 13.88, 20.69], [2.32, 12.51, 29.35], [4.17, 11.45, 26.48], [-1.26, 5.92, 22.73], [2.93, 13.34, 19.57], [-1.38, 6.22, 29.35], [0.48, 5.15, 26.48], [0.41, 8.88, 23.73], [-0.49, 9.72, 20.54], [0.47, 9.36, 29.35], [2.32, 8.3, 26.48], [2.3, 11.8, 22.88], [2.47, 10.07, 19.26]], "largest_force_eV_per_A": 0.064}, "notes_on_the_results": {"warnings": ["The joined cell has rearranged, moving an atom of La in La by 3.6 Å, and another search could end elsewhere.", "Alone, the slab of La has rearranged, moving an atom of La by 2.0 Å. Its bare levels are that slab's, and the work is measured against it.", "In the joined cell, through much of the slab of La, some distances between neighbours have changed by about 0.5 Å beyond any strain, so it may no longer have the structure that is named."]}, "run_times": ["structure search with the learned potential PET-MAD and D3 (96 atoms): 216 s on 16 vCPUs (AMD EPYC).", "r²SCAN+rVV10 relaxation of a slab in our DFT code (96 atoms): 2,402 s on 16 vCPUs (Intel Xeon).", "r²SCAN+rVV10 relaxation of a slab in our DFT code, 4 runs (60 to 96 atoms): 149 to 812 s each on 16 vCPUs (Intel Xeon).", "r²SCAN+rVV10 single point of a slab in our DFT code, 4 runs (60 to 96 atoms): 115 to 383 s each on 16 vCPUs (Intel Xeon).", "r²SCAN+rVV10 relaxation of a slab in our DFT code, 2 runs (36 atoms): 257 to 980 s each on 16 vCPUs (Intel Xeon).", "r²SCAN+rVV10 single point of a slab in our DFT code (36 atoms): 256 s on 16 vCPUs (Intel Xeon)."]}